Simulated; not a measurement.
{"formula": "CaMgIr2Ga2", "space_group": "P-3m1", "property": "optical response and colour of a metal", "method": {"name": "r²SCAN", "program": "dft", "known_error": "In our tests on 21 metals, its reflectance near 633 nm missed the measured one by 4 percentage points in the median, but by 19 to 28 in copper, TiN and AuAl₂, and in an earlier test by 38 in VN."}, "notes": ["The spectrum is that of independent particles, without local fields or spin–orbit coupling. The free electrons' damping isn't calculated, but taken as 0.1 eV. The transitions between bands are smeared by 0.1 eV, and their lifetimes, which would smooth peaks and dips, are left out.", "A reflectance is a flat surface's at normal incidence, and the colour is that of its mirror reflection in daylight. They and ε are means over polarisations. The film is free-standing and has that mean ε, and the sunlight is AM1.5G. The sphere is far smaller than the wavelength, and a value for a range is a mean over photon energy.", "The lowest plasmon is taken as the first energy at which ε₁ rises through zero with an ε₂ under 2, or under 5 if that zero is sharp. The strongest peak of energy loss can lie far higher. Over 8 eV ε₁ often grazes zero, so the plasmon can be many eV wide, and another zero could have counted. Its energy hasn't been tested against measurement."], "values": {"unscreened_plasma_energy_of_free_electrons_eV": 4.52, "least_unscreened_plasma_energy_over_polarisations_eV": 2.36, "polarisation_of_plasmon_and_onset": "across c", "lowest_plasmon_eV": 15.13, "interband_onset_eV": null, "reflectance_percent": {"450 nm": 55, "550 nm": 57, "633 nm": 63, "650 nm": 64}, "permittivity_at_633_nm": {"ε1": -8.0, "ε2": 17}, "interband_ε2": {"0.5 eV": 31, "0.75 eV": 26, "1 eV": 25, "1.25 eV": 24, "1.5 eV": 29, "2 eV": 15, "3 eV": 8.0, "5 eV": 5.7}, "plasmonic_quality_−ε1/ε2_at_633_nm": 0.47, "colour_CIELAB": {"L*": 80, "a*": 1, "b*": 4, "C*": 4}, "sunlight_absorbed_by_an_opaque_piece_percent": 41, "daylight_through_a_10_nm_film_percent": 28, "width_of_hyperbolic_range_eV": 0.0, "absorption_of_a_small_sphere_in_water_um2_per_um3": {"400 to 700 nm": 21, "700 to 1350 nm": 4.4}, "mean_interband_ε2_from_800_to_2500_nm": 26}, "structure": {"cell": {"a": 4.285, "c": 6.89}, "sites": [["Ca", "1a", 0, 0, 0], ["Mg", "1b", 0, 0, 0.5], ["Ir", "2d", "1/3", "2/3", 0.3385], ["Ga", "2d", "1/3", "2/3", 0.7164]], "relaxed_in": "r²SCAN", "starting_structure": "a calculated one from the Alexandria database"}, "ground_state": {"method": "r²SCAN", "program": "dft", "energy_above_hull_meV_per_atom": 28, "magnetic_order": "none"}, "notes_on_the_results": {"notes": ["The free electrons' plasma energy is 4.52 eV (5.3 across c and 2.4 along c). The plasmon is given for light polarised across c, where the crystal conducts best. That polarisation's ε₁ first rises through zero at 6.19 eV, but with an ε₂ of 3.8 that is too damped to count as a plasmon. With such a loss a zero counts only if its width is under a fifth of its energy, and this one's width is 5.62 eV. The lowest zero that is sharp, or has little loss, is the plasmon at 15.13 eV.", "Up to 8 eV, the mean ε₂ of the transitions between bands has local peaks of 35 at 0.4 eV and 30 at 1.5 eV. For light polarised across c, the ε₂ of the transitions between bands is already over 1 at 0.3 eV, the lowest energy that is looked at, so no onset is given. A clear window, in which it stays under 1 just above the plasmon, is looked for only where the plasmon lies under 5 eV.", "At 633 nm, by axis, ε is −12 + 16i across c and 0.52 + 18i along c. Depending on the polarisation, it reflects 68% across c and 51% along c, a contrast of 17 points.", "Between 0.5 and 5 eV, a small sphere of it in water absorbs with its most prominent peak at 2.91 eV, where its cross-section for each volume is 40 μm² per μm³ and ε is −2.7 + 6.7i for the polarisation that absorbs most. By 5 eV that cross-section has risen further, to 69. The sphere's plasmon needs ε₁ near −3.5 and a small ε₂.", "From 3.89 eV to 6.19 eV, ε₁ is negative for one polarisation and positive for another, and that is the widest of several such stretches. But to count as hyperbolic it has to be larger in size than ε₂ in both, and no such range is 0.05 eV wide. Within that stretch it comes nearest at 4.16 eV, where ε is −2.4 + 6.7i across c and 1.7 + 3.9i along c."]}, "run_times": {"this_property": ["r²SCAN single point with independent-particle optics (6 atoms, 700 k-points, 89 bands, k·p interpolation between the k-points): 64 s on 4 vCPUs (AMD EPYC)."]}}